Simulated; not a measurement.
{"reaction": "[Cu(C₃H₄N₂)(H₂O)₅]²⁺ + e⁻ ⇌ [Cu(C₃H₄N₂)(H₂O)₃]⁺ + 2 H₂O", "what": "Reduction of Cu(II) with 1 × pyrazole, at a net charge of +2, to Cu(I), with no proton", "ligand": {"name": "pyrazole", "as_a_neutral_molecule": "C₃H₄N₂", "SMILES_without_its_movable_protons,_and_with_its_donors_numbered": "c1cc[n-:1][n:2]1"}, "about": "An equilibrium in water at 25 °C and infinite dilution, of the sort that decides what wet etches, cleans and polishes dissolve and keep in solution. A complex here has one central atom, and is given in its lowest form found, with whatever number of bound waters that has. Ions and ligands are crossed to fill series, so many of these species would really precipitate, polymerise or react further, or form too slowly to be seen, and none of that is considered.", "series": ["Reduction of M(II) with 1 × pyrazole, at a net charge of +2, to M(I), with no proton", "Reduction of Cu(II) with 1 × L, at a net charge of +2, to Cu(I), with no proton", "Reduction of Cu(II) with n × pyrazole, at a net charge of +2, to Cu(I), with no proton", "Reduction of Cu(II) with 1 × pyrazole, at a net charge of q, to Cu(I), with no proton"], "method": {"solvent": "There are two models of the water, both inside a continuum. The fuller one gives each solute 12 explicit outer waters, beyond any that are bound to its centre. The other has no outer waters. The continuum has no hydrogen bonds, and hydrates small or highly charged ions too weakly, so without outer waters a reaction that neutralises charge is often too favourable by many powers of ten.", "structures": "The learned potential OrbMol-v2, with a cheap continuum and corrections from DFT, searched the number of bound waters, the donors, the protons' places, the shape and the conformation. The lowest forms were then relaxed in B3LYP-D4 by PySCF, in C-PCM water with SMD's radii, with def2-SVP on H to F, def2-TZVP on heavier atoms (less the main groups' f functions), and diffuse functions on N, chalcogens and halogens. They were ranked by their free energy in ωB97M-V, the main method, less 8 kJ/mol for each bound water, which is our estimate of its gain from outer waters. The lowest was given outer waters, as were any close second and any likely form with one or two more bound waters, which may last only among outer ones. The lowest of those was then taken, by that method and the potential's vibrations, or by DFT's own where those were in doubt. It's used in every method. The model with no outer waters uses the form from which that cluster was begun, which needn't be its own lowest. Except under its clusters, a species is described below as it is with no outer waters.", "outer_waters": "The learned potential searched about 250 arrangements of the outer waters on that form, and B3LYP-D4 relaxed the whole of the likeliest cluster in which the solute keeps its protons and ligands. Its vibrations are from one-sided differences of DFT's forces, less the potential's estimate of their anharmonic error. A solute X has the chemical potential of X(H₂O)₁₂, less that of (H₂O)₁₂ at a twelfth of the liquid's concentration. One minimum so stands for the liquid's many arrangements. Bound waters may come off as it relaxes, which leaves more than 12 outer ones, and those further ones are subtracted at water's own chemical potential. The solute's conformation isn't searched again among the waters, so it may keep an inner hydrogen bond that they would really open. A free ligand, or an ion with only water's ligands, usually has the mean of two or three independent searches. Any CCSD(T) value with outer waters is ωB97M-V's, plus what CCSD(T) changes in the reaction without them, in which each proton is for this counted as H₃O⁺ less H₂O. There is none if a species has another form among the waters.", "free_energies": "All methods share the terms for nuclear motion: a rigid rotor with B3LYP-D4's unscaled harmonic vibrations, from differences of its forces, with Grimme's free-rotor entropy for modes under about 100 cm⁻¹. Small imaginary wavenumbers, which waters' nearly free turns often give, count as real. The terms include the spin's multiplicity and the symmetry number, which for a complex and its clusters is that of its donors on the nearest ideal polyhedron, halved if it's chiral and its ligand isn't. A linear complex has the whole molecule's, if that is larger. Other forms, conformers and orbital degeneracy aren't counted. Solutes are at 1 mol/L, and water is the pure liquid.", "energies": "Final energies are single points by PySCF, in the def2-TZVPD basis with density fitting, in SMD's continuum of water at 25 °C, with SMD18's radii for Br and I and at least 2 Å for each metal. Elements past Kr have def2's scalar-relativistic core potentials, and there is no other relativity, no spin–orbit coupling and no counterpoise correction. The second continuum is C-PCM, with 1.2 times the van der Waals radii (1.32 Å for H, and at least 2.4 Å for metals) and no surface tensions. The values in a vacuum are on the same structures. There most ions with two or more negative charges don't bind their last electrons, which only the basis holds in. Open shells are unrestricted. Several fillings of the centre's open shell were tried where its levels lie close.", "water": "With outer waters, a water molecule's chemical potential is the step from (H₂O)₁₂ to (H₂O)₁₃, by the means of about 16 searches of each. Without them, it's that of one molecule in the continuum, at 55.34 mol/L.", "protons": "With outer waters, the proton's chemical potential is calculated, as the step from (H₂O)₁₂ to H⁺(H₂O)₁₂. Without them it isn't calculated: its hydration free energy is −1112.5 kJ/mol, which Tissandier and colleagues derived from measurements (as given by Kelly, Cramer and Truhlar, J. Phys. Chem. B 111, 408).", "electrons": "The electron is at the standard hydrogen electrode, with H₂ gas at 1 bar calculated in the same method.", "properties": "Charges, spins and Wiberg's bond orders are of ωB97M-V's orbitals in SMD, in intrinsic atomic orbitals that are built on the free atoms' Hartree–Fock orbitals. The frontier levels are that calculation's too, where the lowest empty one is often a diffuse state, and the dipole is about the centre of mass.", "tests": "Of 464 species that were searched again with twice the starts, 13 came out over 14 kJ/mol lower with outer waters, which is 2.5 powers of ten in a constant, and 13 as much higher. The largest fall was 25 kJ/mol. Of 925 searches of outer waters on ions that had several, 1 ended over 25 kJ/mol above their middle one, or the lower of two. Such a stray is left out, but wouldn't be noticed in a complex with a ligand, which nearly always has only one. In 189 reactions with no outer waters, ωB97M-V/def2-QZVPPD was 2.9 kJ/mol from the main method on average (4.2% of their free energies' mean size). In 189 reactions with no outer waters, ωB97M-V by Psi4 was 0.9 kJ/mol from the main method on average (1.3% of their free energies' mean size).", "runs": "The runs below include those on rival forms, whose warnings needn't apply to the forms that are used."}, "results": [{"model": "with 12 outer waters", "equation": "[Cu(C₃H₄N₂)(H₂O)₅]²⁺ + e⁻ ⇌ [Cu(C₃H₄N₂)(H₂O)₃]⁺ + 2 H₂O", "known_error": "Against 76 potentials that were measured, or follow from measured constants, ωB97M-V's values with 12 outer waters were 0.20 V off on average (34% of their mean size), with a mean error of +0.12. The other methods' average misses were: PBE0-D3(BJ) 0.19, r²SCAN-D4 0.31, CCSD(T) 0.08 (on 12). Between like-charged cases that differ only in the ion or the ligand, the 104 changes were off by 35% of their measured mean size, and 96% of the 83 of 0.2 V or more had the right sign. Within one oxidation state, the 46 changes were off by 14% of their measured mean size, and 100% of the 35 of 0.2 V or more had the right sign. The check of ωB97M-V, whose marks were 0.3 V, 50% and 85%, was passed. For the 13 with this case's charges, the mean error was +0.08, with a standard deviation of 0.17. For the 12 with this ion, the mean error was −0.09, with a standard deviation of 0.09. Too few have this ligand to give an error for those.", "scatter": "Independent searches of one solute's outer waters scatter by about 6 kJ/mol, which here is a standard deviation of about 0.08 in the value.", "standard potential against the hydrogen electrode, in V": {"ωB97M-V": 0.38, "PBE0-D3(BJ)": 0.58, "r²SCAN-D4": 0.32}, "agreement": "The 3 methods agree in sign, and span 0.26, or 68% of ωB97M-V's value. They share the structures and the model of the water, whose errors aren't in that spread."}, {"model": "with no outer waters", "equation": "[Cu(C₃H₄N₂)(H₂O)₅]²⁺ + e⁻ ⇌ [Cu(C₃H₄N₂)(H₂O)₃]⁺ + 2 H₂O", "known_error": "Against 76 potentials that were measured, or follow from measured constants, ωB97M-V's values with no outer waters were 0.47 V off on average (83% of their mean size), with a mean error of +0.43. The other methods' average misses were: PBE0-D3(BJ) 0.36, r²SCAN-D4 0.27, LC-ωPBE-D3(BJ) 0.44, CCSD(T) 0.29 (on 12). Between like-charged cases that differ only in the ion or the ligand, the 104 changes were off by 29% of their measured mean size, and 99% of the 83 of 0.2 V or more had the right sign. Within one oxidation state, the 46 changes were off by 18% of their measured mean size, and 100% of the 35 of 0.2 V or more had the right sign. The check of ωB97M-V, whose marks were 0.3 V, 50% and 85%, was missed. For the 13 with this case's charges, the mean error was +0.54, with a standard deviation of 0.17. For the 12 with this ion, the mean error was +0.38, with a standard deviation of 0.18. Too few have this ligand to give an error for those.", "standard potential against the hydrogen electrode, in V": {"ωB97M-V": 0.76, "PBE0-D3(BJ)": 0.6, "r²SCAN-D4": 0.46, "LC-ωPBE-D3(BJ)": 0.82}, "agreement": "The 4 methods agree in sign, and span 0.36, or 47% of ωB97M-V's value. They share the structures and the model of the water, whose errors aren't in that spread.", "in_another_continuum": {"ωB97M-V in C-PCM": 0.9}}], "free_energy's_parts_kJ_per_mol, with H₂ as the reductant": {"ωB97M-V energy in a vacuum": 602.4, "ωB97M-V SMD solvation": 525.5, "the protons' cited hydration": -1112.5, "B3LYP-D4 nuclear motion, with spin and symmetry": -89.0, "total with no outer waters": -73.6, "ωB97M-V change to the model with outer waters": 37.2, "total with 12 outer waters": -36.4}, "species": [{"species": "[Cu(C₃H₄N₂)(H₂O)₅]²⁺", "spin": "doublet", "spins_tried": ["doublet"], "ωB97M-V_⟨S²⟩": 0.751, "coordination_number": 6, "shape": "octahedral", "opposite_each_other": ["H₂O and H₂O", "H₂O and H₂O", "H₂O and ring N of C₃H₄N₂"], "bonds_to_the_centre": [{"donor": "ring N of C₃H₄N₂", "B3LYP-D4_lengths_Å": [1.966], "ωB97M-V_bond_orders": [0.27]}, {"donor": "H₂O", "B3LYP-D4_lengths_Å": [2.015, 2.079, 2.079, 2.298, 2.359], "ωB97M-V_bond_orders": [0.18, 0.15, 0.15, 0.07, 0.06]}], "ωB97M-V_charges_e": {"Cu": 1.45, "C₃H₄N₂": 0.15, "H₂O, on average": 0.08}, "ωB97M-V_spin_on_the_centre": 0.78, "the_ligands'_movable_protons_are_on": {"ring N": 1}, "most_positive_proton": {"on": "O", "ωB97M-V_charge_e": 0.442, "B3LYP-D4_bond_length_Å": 0.973}, "ωB97M-V_levels_eV": {"highest filled": -9.97, "lowest empty": -0.981}, "ωB97M-V_dipole_D": 9.96, "ωB97M-V_SMD_solvation_energy_kJ_per_mol": -839.1, "B3LYP-D4_zero_point_energy_kJ_per_mol": 512.1, "symmetry_number": 4, "searched": {"relaxations by the learned potential": 528, "constitutions ranked by DFT": 27, "forms that DFT began to relax": 10}, "other_forms": [{"form": "[Cu(C₃H₄N₂)(H₂O)₄]²⁺", "spin": "doublet", "shape": "square pyramidal", "donors": {"ring N of C₃H₄N₂": 1, "H₂O": 4}, "the_ligands'_movable_protons_are_on": {"ring N": 1}, "free_energy_above_it_with_no_outer_waters_kJ_per_mol": {"ωB97M-V": 7.1, "PBE0-D3(BJ)": 4.2, "r²SCAN-D4": 6.8, "LC-ωPBE-D3(BJ)": 1.0}}], "B3LYP-D4_harmonic_wavenumbers_cm⁻¹": "38 48 61 61 78 86 95 101 106 111 124 140 147 159 176 199 206 209 222 224 292 298 318 344 380 387 426 466 475 525 609 615 624 650 664 715 782 898 923 940 960 1050 1071 1136 1210 1286 1401 1444 1521 1560 1573 1573 1578 1580 1583 3266 3275 3284 3505 3731 3737 3740 3760 3761 3803 3813 3817 3839 3842", "B3LYP-D4_atoms_Å": "Cu 0.000 0.000 0.000; C 1.967 1.334 3.325; C 0.926 2.254 3.407; C 0.095 1.963 2.312; N 0.603 0.936 1.620; N 1.734 0.567 2.244; H 2.843 1.171 3.949; H 0.787 3.030 4.156; H -0.831 2.435 1.992; O 1.129 1.265 -1.202; O -0.548 -1.057 -1.625; O -1.122 -1.335 1.132; O 1.896 -1.388 0.205; O -1.877 1.296 -0.277; H -1.176 -2.219 0.731; H 2.525 -1.337 -0.533; H 0.776 1.360 -2.103; H -1.171 -0.578 -2.198; H -2.697 0.782 -0.351; H 2.272 -0.215 1.862; H 1.708 -2.333 0.313; H -0.784 -1.479 2.032; H 1.194 2.170 -0.853; H -1.856 1.846 -1.076; H 0.198 -1.307 -2.197", "its_clusters_with_outer_waters": [{"hydrogen_bonds_given_to_the_outer_waters": 10, "hydrogen_bonds_taken_from_them": 4, "ωB97M-V_charge_on_them_e": 0.48, "B3LYP-D4_bonds_to_the_centre_Å": {"ring N of C₃H₄N₂": [1.984], "H₂O": [2.008, 2.056, 2.069, 2.381, 2.477]}, "ωB97M-V_chemical_potential_less_that_with_no_outer_waters_kJ_per_mol": -21.2}], "the_first_cluster's_B3LYP-D4_atoms_Å": "Cu 0.000 0.000 0.000; C 1.751 1.745 3.269; C 0.540 2.419 3.401; C -0.265 1.928 2.357; N 0.417 1.023 1.648; N 1.633 0.925 2.208; H 2.672 1.785 3.847; H 0.276 3.161 4.150; H -1.283 2.187 2.082; O 0.988 1.397 -1.140; O -0.306 -1.146 -1.620; O -0.981 -1.380 1.188; O 2.196 -1.079 0.385; O -2.080 1.108 -0.338; H -1.162 -2.212 0.689; H 2.776 -0.854 -0.368; H 0.467 1.660 -1.946; H -1.018 -0.768 -2.197; H -2.632 0.913 0.453; H 2.286 0.239 1.813; H 2.147 -2.051 0.432; H -0.384 -1.668 1.935; H 1.124 2.251 -0.642; H -1.958 2.085 -0.395; H 0.505 -1.302 -2.204; O -3.236 0.065 1.938; H -2.502 -0.573 1.795; H -4.048 -0.448 1.808; O 3.341 0.202 -1.834; H 4.110 0.757 -2.029; H 2.590 0.810 -1.636; O 0.701 -2.427 2.985; H 1.124 -2.970 2.283; H 1.398 -1.827 3.293; O -3.276 5.745 -1.045; H -2.955 6.538 -1.503; H -4.096 5.512 -1.508; O 1.785 -1.675 -3.105; H 2.121 -2.521 -2.718; H 2.446 -1.005 -2.819; O -0.560 2.258 -3.173; H -1.233 1.550 -3.303; H -0.205 2.468 -4.050; O 1.143 3.834 -0.016; H 1.194 3.851 0.952; H 0.185 3.954 -0.228; O -1.426 3.707 -0.926; H -1.199 3.409 -1.832; H -2.087 4.433 -1.021; O -0.940 -3.541 -0.461; H -0.778 -2.831 -1.126; H -1.609 -4.134 -0.834; O 1.527 -3.870 0.679; H 1.743 -4.760 0.998; H 0.615 -3.926 0.302; O -2.308 0.194 -2.827; H -2.494 0.528 -1.910; H -3.143 -0.136 -3.190; O 2.774 -3.925 -1.875; H 2.371 -3.935 -0.978; H 2.523 -4.774 -2.271"}, {"species": "[Cu(C₃H₄N₂)(H₂O)₃]⁺", "spin": "singlet", "coordination_number": 4, "shape": "irregular, and nearest to seesaw", "opposite_each_other": ["H₂O and ring N of C₃H₄N₂"], "bonds_to_the_centre": [{"donor": "ring N of C₃H₄N₂", "B3LYP-D4_lengths_Å": [1.929], "ωB97M-V_bond_orders": [0.26]}, {"donor": "H₂O", "B3LYP-D4_lengths_Å": [2.018, 2.301, 2.532], "ωB97M-V_bond_orders": [0.15, 0.06, 0.04]}], "ωB97M-V_charges_e": {"Cu": 0.72, "C₃H₄N₂": 0.1, "H₂O, on average": 0.06}, "the_ligands'_movable_protons_are_on": {"ring N": 1}, "most_positive_proton": {"on": "O", "ωB97M-V_charge_e": 0.437, "B3LYP-D4_bond_length_Å": 0.971}, "ωB97M-V_levels_eV": {"highest filled": -8.562, "lowest empty": 0.515}, "ωB97M-V_dipole_D": 6.27, "ωB97M-V_SMD_solvation_energy_kJ_per_mol": -252.0, "B3LYP-D4_zero_point_energy_kJ_per_mol": 377.0, "symmetry_number": 1, "searched": {"relaxations by the learned potential": 528, "constitutions ranked by DFT": 26, "forms that DFT began to relax": 10}, "other_forms": [{"form": "[Cu(C₃H₄N₂)(H₂O)₂]⁺", "spin": "singlet", "shape": "T-shaped", "donors": {"ring N of C₃H₄N₂": 1, "H₂O": 2}, "the_ligands'_movable_protons_are_on": {"ring N": 1}, "free_energy_above_it_with_no_outer_waters_kJ_per_mol": {"ωB97M-V": -8.2, "PBE0-D3(BJ)": -8.8, "r²SCAN-D4": -5.3, "LC-ωPBE-D3(BJ)": -12.0}}, {"form": "[Cu(C₃H₄N₂)(H₂O)]⁺", "spin": "singlet", "shape": "linear", "donors": {"ring N of C₃H₄N₂": 1, "H₂O": 1}, "the_ligands'_movable_protons_are_on": {"ring N": 1}, "free_energy_above_it_with_no_outer_waters_kJ_per_mol": {"ωB97M-V": -8.9, "PBE0-D3(BJ)": -10.7, "r²SCAN-D4": -1.5, "LC-ωPBE-D3(BJ)": -14.8}}], "B3LYP-D4_harmonic_wavenumbers_cm⁻¹": "28 39 55 62 82 87 108 121 131 140 168 180 192 201 236 246 289 365 369 414 588 614 660 738 776 883 923 928 955 1046 1065 1142 1196 1287 1389 1442 1515 1558 1574 1576 1582 3258 3267 3280 3486 3755 3762 3766 3825 3839 3847", "B3LYP-D4_atoms_Å": "Cu 0.000 0.000 0.000; C 0.785 -1.529 3.669; C 0.994 -0.206 4.043; C 0.741 0.544 2.879; N 0.402 -0.269 1.867; N 0.436 -1.519 2.366; H 0.857 -2.462 4.224; H 1.286 0.165 5.023; H 0.785 1.620 2.725; O -0.336 -2.502 -0.192; O -1.038 0.627 -1.612; O 1.877 -0.137 -1.324; H 0.203 -2.295 1.741; H -1.231 -2.768 -0.456; H 0.245 -2.887 -0.867; H -0.496 1.080 -2.279; H -1.786 1.222 -1.441; H 2.620 -0.542 -0.850; H 1.746 -0.705 -2.100", "forms_compared_with_outer_waters": {"about": "Each is from its own search, and as DFT left it. Their free energies are by ωB97M-V and the learned potential's vibrations, and are unsure by about 10 kJ/mol. ", "forms": [{"form": "[Cu(C₃H₄N₂)(H₂O)₃]⁺", "spin": "singlet", "shape": "tetrahedral", "donors": {"ring N of C₃H₄N₂": 1, "H₂O": 3}, "the_ligands'_movable_protons_are_on": {"ring N": 1}, "free_energy_kJ_per_mol": 0}, {"form": "[Cu(C₃H₄N₂)(H₂O)₂]⁺", "spin": "singlet", "shape": "trigonal planar", "donors": {"ring N of C₃H₄N₂": 1, "H₂O": 2}, "the_ligands'_movable_protons_are_on": {"ring N": 1}, "free_energy_kJ_per_mol": 14}]}, "its_clusters_with_outer_waters": [{"hydrogen_bonds_given_to_the_outer_waters": 7, "hydrogen_bonds_taken_from_them": 3, "ωB97M-V_charge_on_them_e": 0.3, "B3LYP-D4_bonds_to_the_centre_Å": {"ring N of C₃H₄N₂": [1.969], "H₂O": [2.138, 2.175, 2.256]}, "ωB97M-V_chemical_potential_less_that_with_no_outer_waters_kJ_per_mol": -9.2}], "the_first_cluster's_B3LYP-D4_atoms_Å": "Cu 0.000 0.000 0.000; C 1.262 1.391 3.668; C 1.029 2.637 3.097; C 0.532 2.352 1.811; N 0.467 1.027 1.614; N 0.916 0.462 2.752; H 1.643 1.100 4.645; H 1.194 3.612 3.547; H 0.217 3.034 1.024; O -0.348 -2.140 0.177; O -1.412 0.405 -1.553; O 1.860 0.127 -1.271; H 0.945 -0.568 2.831; H -1.274 -2.423 -0.014; H 0.240 -2.663 -0.429; H -1.340 1.372 -1.769; H -2.329 0.253 -1.205; H 2.620 -0.166 -0.706; H 1.853 -0.465 -2.059; O -0.971 3.022 -2.023; H 0.016 3.015 -1.922; H -1.135 3.324 -2.928; O -1.055 -1.211 -3.669; H -1.214 -0.571 -2.920; H -1.387 -0.772 -4.467; O 1.603 -1.629 -3.363; H 2.123 -1.632 -4.180; H 0.659 -1.476 -3.624; O 2.958 -3.222 0.883; H 2.282 -3.027 1.568; H 2.433 -3.418 0.074; O -0.281 -5.414 -2.517; H -1.037 -4.810 -2.712; H -0.631 -6.064 -1.889; O 1.371 -3.531 -1.390; H 1.544 -2.924 -2.145; H 0.842 -4.276 -1.767; O -2.915 -2.852 -0.465; H -2.779 -3.180 -1.391; H -3.341 -3.576 0.019; O 3.826 -0.686 0.411; H 4.715 -0.721 0.030; H 3.579 -1.631 0.590; O -2.263 -3.552 -3.002; H -1.856 -2.703 -3.318; H -2.965 -3.764 -3.636; O 1.722 2.811 -1.667; H 1.821 1.835 -1.525; H 1.972 3.212 -0.820; O -3.817 -0.270 -0.507; H -3.621 -1.238 -0.473; H -4.573 -0.183 -1.107; O 0.870 -2.369 2.560; H 0.292 -2.357 1.751; H 0.419 -2.933 3.205"}], "run_times": ["a search by a learned potential (OrbMol-v2, with a cheap continuum), with single points by B3LYP-D4 in C-PCM water in PySCF, 3 runs (3 to 25 atoms): 18 to 440 s each on 8 vCPUs (AMD EPYC, Intel Xeon).", "relaxation of the likeliest forms by B3LYP-D4 in C-PCM water, in PySCF (25 atoms): 1,302 s on 16 vCPUs (AMD EPYC).", "a search by a learned potential (OrbMol-v2, with a cheap continuum), with single points and forces by B3LYP-D4 in C-PCM water in PySCF, 4 runs (19 to 25 atoms): 331 to 813 s each on 8 vCPUs (AMD EPYC).", "relaxation of the likeliest forms by B3LYP-D4 in C-PCM water, in PySCF, 3 runs (19 to 22 atoms): 134 to 564 s each on 8 vCPUs (AMD EPYC).", "relaxation of the likeliest forms by B3LYP-D4 in C-PCM water, in PySCF (3 atoms): 17 s on 4 vCPUs (AMD EPYC).", "vibrations by B3LYP-D4 in C-PCM water, in PySCF, 3 runs (2 to 13 atoms): 5 to 305 s each on 4 vCPUs (AMD EPYC).", "def2-TZVPD single points in PySCF, in four functionals in SMD water, and in ωB97M-V also in C-PCM and a vacuum, 10 runs (2 to 25 atoms): 5 to 1,302 s each on 4 vCPUs (AMD EPYC, Intel Xeon).", "vibrations by B3LYP-D4 in C-PCM water, in PySCF, 4 runs (16 to 25 atoms): 154 to 898 s each on 16 vCPUs (AMD EPYC).", "a search of outer waters by a learned potential (OrbMol-v2, with a cheap continuum), 3 runs (52 to 61 atoms): 988 to 1,470 s each on 32 vCPUs (AMD EPYC).", "relaxation with outer waters by B3LYP-D4 in C-PCM water, in PySCF (61 atoms): 1,562 s on 32 vCPUs (AMD EPYC).", "vibrations with outer waters by B3LYP-D4 in C-PCM water, in PySCF, 7 runs (55 to 61 atoms): 1,685 to 2,454 s each on 32 vCPUs (AMD EPYC, Intel Xeon).", "def2-TZVPD single points in PySCF, in three functionals in SMD water, 2 runs (55 to 61 atoms): 1,060 to 1,434 s each on 32 vCPUs (AMD EPYC).", "relaxation with outer waters by B3LYP-D4 in C-PCM water, in PySCF, 2 runs (52 to 55 atoms): 731 to 811 s each on 16 vCPUs (AMD EPYC, Intel Xeon).", "def2-TZVPD single points in PySCF, in three functionals in SMD water (52 atoms): 1,141 s on 16 vCPUs (Intel Xeon).", "relaxation by B3LYP-D4 in C-PCM water, in PySCF (2 atoms): 17 s on 4 vCPUs (AMD EPYC)."]}